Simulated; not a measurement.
{"formula": "CaY2O4", "space_group": "Fd-3m", "property": "surface energy and band edges", "of": {"face": "(1 1 1)", "termination": "half a plane of Y, with Ca at 0.69 Å beneath it as cut"}, "method": {"name": "r²SCAN on a slab, with HSE06 for the band edges that are marked so", "program": "dft", "known_error": "In our tests on ten faces, ionisation energies were on average 0.4 eV off in HSE06 and 0.8 in r²SCAN, and up to 1.1 and 1.7 too low (MgO), and seven faces' affinities 0.3 and 0.4 eV off on average, and up to 0.9 and 1.2; the surface energy is untested."}, "notes": ["The band edges are the crystal's own, and leave out the face's states in the gap.", "The cut leaves half of one plane on each side, and a face that ends in a whole plane can have very different values.", "The cut breaks 7.5 Y–O (2.28 Å) and 5.0 Ca–O (2.29 Å) bonds per nm², for the two new faces together.", "The slab is bare and stoichiometric. A learned potential (PET-OMat) chose its cut and starting positions, from which r²SCAN relaxed it, with its middle held. A reconstruction may have been missed.", "The remaining notes are on the crystal's structure and ground state.", "The gap in r²SCAN is typically 20 to 30% too narrow, by our tests."], "caution": "Some of these results are doubtful; see the notes after them.", "structure": {"origin_choice": 2, "cell": {"a": 9.6}, "sites": [["Ca", "8a", 0.125, 0.125, 0.125], ["Y", "16d", 0.5, 0.5, 0.5], ["O", "32e", 0.263, 0.263, 0.263]], "relaxed_in": "r²SCAN", "starting_structure": "a calculated one from the Materials Project", "slab": {"atoms": 84, "thickness_A": 16.6, "surface_cell": {"a": 6.79, "b": 11.76, "gamma": 90.0}}}, "values": {"surface_energy_J_per_m2": 1.51, "ionisation_energy_eV": 3.46, "electron_affinity_eV": -1.34, "ionisation_energy_hse06_eV": 4.07, "electron_affinity_hse06_eV": -1.73, "gap_at_face_eV": 1.74, "filled_surface_states_above_valence_top_eV": 0.53, "empty_surface_states_below_conduction_bottom_eV": 2.53, "tensile_surface_stress_averaged_over_directions_N_per_m": -1.3, "outer_atoms_move_out_from_slab_middle_A": {"Y": -0.1}}, "ground_state": {"method": "r²SCAN", "program": "dft", "energy_above_hull_meV_per_atom": 57, "magnetic_order": "none"}, "notes_on_the_results": {"notes": ["The lowest of the face's empty states lies only 1.19 eV under the vacuum level, and so may reach well outside the face.", "The gap at the face isn't converged with thickness: a thinner slab's is at most 1.40 eV."]}, "run_times": {"this_property": ["The learned potential PET-OMat, first guess at the structure, which DFT may not use (14 atoms): 9 s on 4 vCPUs (AMD EPYC).", "The learned potential PET-OMat, screening and relaxations of candidate slabs, 3 runs (at most 128 atoms): from 3.0 min (1 face) to 5.7 min (7 faces) on 16 vCPUs, summing to 13 min.", "r²SCAN single point, 9 runs (cell with vacuum): from 15 s (84 atoms, 2 k-points) to 96 s (168 atoms, 4 k-points) on 16 vCPUs (AMD EPYC), summing to 7.2 min.", "r²SCAN single point, 3 runs (28 atoms): from 21 s (30 k-points) to 47 s (36 k-points) on 4 vCPUs (Intel Xeon), summing to 99 s.", "r²SCAN single point (84 atoms, 6 k-points, cell with vacuum): 33 s on 16 vCPUs (AMD EPYC).", "r²SCAN relaxation in a fixed cell (84 atoms, 6 k-points, cell with vacuum, 6 steps): 53 s on 16 vCPUs (AMD EPYC).", "r²SCAN relaxation in a fixed cell, 5 runs (cell with vacuum): from 32 s (56 atoms, 6 k-points, 7 steps) to 2.2 min (168 atoms, 4 k-points, 6 steps) on 16 vCPUs (AMD EPYC), summing to 7.1 min.", "r²SCAN single point with band energies, 3 runs (cell with vacuum): from 68 s (84 atoms, 6 k-points, bands at 14 k-points) to 3.6 min (168 atoms, 4 k-points, bands at 14 k-points) on 16 vCPUs (AMD EPYC), summing to 8.0 min.", "r²SCAN single point with band energies (14 atoms, 3×3×3 k-mesh, bands at 1 k-point): 5 s on 4 vCPUs (AMD EPYC).", "HSE06 single point with band energies (14 atoms, 3×3×3 k-mesh, bands at 2 k-points): 13 s on 16 vCPUs (AMD EPYC).", "HSE06 single point, 3 runs (cell with vacuum): from 73 s (84 atoms, 2 k-points) to 2.5 min (112 atoms, 2 k-points) on 16 vCPUs (AMD EPYC), summing to 4.9 min.", "Together these used 11 vCPU-hours.", "These runs were for 3 cuts of its faces together."]}}